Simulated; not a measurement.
{"formula": "Rh2Pt9Zn", "space_group": "P4/mmm", "property": "magnetocrystalline anisotropy and orbital moments", "method": {"name": "r²SCAN with spin–orbit coupling, in the projected form, by second variation, summed by tetrahedra", "program": "dft", "known_error": "On 20 ferromagnetic metals in our tests, given their measured structures and orders, it had the measured easy direction for 16 and the anisotropy constant within a factor of two for 10, but another order can reverse its sign. r²SCAN has no unique form for spins that can tilt. On 60 random magnets with small cells, in the DFT code but with smearing, older PAW data and coarser k-meshes, the spin–orbit part in its multicollinear form, which we trust less, differed from the projected form's by a median of 21%, and had the other sign for 6. In the projected form, second variation came within 10% of self-consistent runs for 56 of the 58 of those that had both."}, "notes": ["In the calculated order, spins are opposed in all of the Rh–Rh pairs at 3.83 Å and in none at 3.89 Å. The real crystal's pattern can be another.", "With so heavy an element, second variation can be a third off a self-consistent result.", "The anisotropy is for 0 K, and includes the dipolar energy. We haven't tested the orbital moments against measurements.", "An element's sites are numbered as they come in the structure."], "caution": "The crystal's structure or ground state is in some doubt; see the notes after the results.", "structure": {"cell": {"a": 3.893, "c": 11.77}, "sites": [["Rh", "2g", 0, 0, 0.3373], ["Pt", "1c", 0.5, 0.5, 0], ["Pt", "2e", 0, 0.5, 0.5], ["Pt", "2h", 0.5, 0.5, 0.3298], ["Pt", "4i", 0, 0.5, 0.1648], ["Zn", "1a", 0, 0, 0]], "relaxed_in": "r²SCAN", "starting_structure": "a calculated one from the Alexandria database"}, "values": {"anisotropy_constant_MJ_per_m3": -1.06, "anisotropy_energy_meV_per_magnetic_atom": -0.59, "easy_plane_at_right_angles_to": "c", "direction_is_clear_of_the_k_point_error": true, "orbital_moments_μB": {"spins along c": {"Rh": -0.001, "Pt3": 0.019, "Pt4": 0.019}, "spins along a": {"Rh": 0.018, "Pt3": 0.021, "Pt4": 0.021}}}, "ground_state": {"method": "r²SCAN", "program": "dft", "energy_above_hull_meV_per_atom": 11, "magnetic_order": "antiferromagnetic", "kind_of_order_is_decided_in_this_method": false}, "notes_on_the_results": {"notes": ["Spin–orbit coupling is added to the collinear state by second variation. In r²SCAN the spin moments within atomic spheres are Rh ±0.52, Pt3 ±0.07, Pt4 ±0.09 μB.", "The spins lie in the plane at right angles to c. Along c they cost 0.59 meV per magnetic atom more, so K = −1.06 MJ/m³, to within about 0.14 from the k-points and how they are summed.", "In meV per magnetic atom, the energy along a less that along c is made of −0.44 from spin–orbit coupling in second variation with smearing, −0.15 from removing the smearing and +0.00 from the dipolar fields between the atoms (without a sample's shape). Half the change in each element's spin–orbit energy is Rh +0.22, Pt −0.24, Zn +0.00. That splits what two elements cause together equally between them, and would add up to the first part if second order were exact. Here the shares add up to −0.02, which is far from it, so they are at best a rough guide to which element causes the anisotropy.", "Orbital moments are means over a site's atoms, projected on orthogonalised (Löwdin) atomic orbitals, in second variation, and positive where parallel to the atom's spin.", "The dipolar part is summed over the spin density of the run without spin–orbit coupling. It leaves out each atom's field on itself, taking an atom to be all the points that lie nearest to it.", "In its projected form, r²SCAN sees the spin density only along the direction that is being tested, so a tilt of the spins away from that direction has no exchange field.", "By the DFT code's own check, second variation's spin–orbit part may be off even in sign, through terms of higher order in the coupling or too coarse a k-mesh.", "The finest k-mesh has 5,400 points. The directions' energies are summed on it by tetrahedra, which have no smearing but converge more slowly with the k-mesh. The density, the spin and orbital moments and the elements' shares have a Gaussian smearing of 0.1 eV. The PAW data and the cutoff, of 627 eV, are the defaults of the DFT code.", "The remaining notes are on the crystal's structure and ground state.", "The magnetic order is undecided, since the lowest states are too close to rank with confidence. DFT often gives a metal weak moments that the real one lacks, so this one's may not be real.", "The moments vanish in a run with spin–orbit coupling, so the magnetic order that is given may exist only without it."]}, "run_times": {"this_property": ["r²SCAN single point (12 atoms, 200 k-points, spin-polarised): 31 s on 8 vCPUs (Intel Xeon).", "NumPy and SciPy, dipolar sum over the spin density: 5 s on 8 vCPUs (Intel Xeon).", "r²SCAN single point with force-theorem magnetic anisotropy, continued from the converged state, 2 runs (12 atoms, 200 k-points, spin-polarised): 4.4 min (1,600-point k-mesh for the non-self-consistent bands) and 10 min (5,400-point k-mesh for the non-self-consistent bands) on 8 vCPUs (Intel Xeon).", "Together these used 2.0 vCPU-hours."]}}